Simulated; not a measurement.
{"formula": "CrCo2Zn", "space_group": "P4/mmm", "property": "electric field gradients and quadrupole couplings", "method": {"name": "r²SCAN", "program": "dft", "known_error": "In our tests on 74 crystals, none a known magnet or with a U, 83 quadrupole couplings lay typically 10% from the measured ones, but small ones can be far off, and in four salts with nearly degenerate d orbitals Fe's Mössbauer splittings were mostly 1.6 to 3 times too large."}, "notes": ["The gradients are for atoms at rest. Vzz is the tensor's principal value of largest size. A coupling is the size of eQVzz/h, for the isotope's tabulated quadrupole moment Q (Stone, IAEA, INDC(NDS)-0833, 2021).", "The gradients are those of the magnetic state, whose order, uneven filling of the orbitals or slight distortion can give a site a gradient or an asymmetry that the structure's symmetry forbids. Where it makes a site's atoms differ, the largest is given. An NQR line leaves out the hyperfine field of that order, which would split it.", "The remaining notes are on the crystal's structure and ground state.", "r²SCAN puts the magnetic metals Cr, Fe and Co too low in energy beside many of their compounds, so one that has been made can seem unstable, most of all where that element is among its competing phases.", "r²SCAN can give a metal moments that are too large, or that the real one lacks, and can choose the wrong order."], "caution": "Some of these results are doubtful; see the notes after them.", "values": {"sites": {"Cr": {"Vzz_1e21_V_per_m2": -1.99, "asymmetry": 0.18, "isotope": "53Cr", "quadrupole_coupling_size_MHz": 7.23, "highest_NQR_line_MHz": 3.64}, "Co": {"Vzz_1e21_V_per_m2": 2.41, "asymmetry": 0.05, "Vzz_axis": "at 27° to its shortest bond (to Cr)", "isotope": "59Co", "quadrupole_coupling_size_MHz": 24.5, "highest_NQR_line_MHz": 5.25}, "Zn": {"Vzz_1e21_V_per_m2": -1.79, "asymmetry": 0.08, "isotope": "67Zn", "quadrupole_coupling_size_MHz": 5.27, "highest_NQR_line_MHz": 1.58}}}, "structure": {"cell": {"a": 2.82, "c": 5.834}, "sites": [["Cr", "1a", 0, 0, 0], ["Co", "2h", 0.5, 0.5, 0.2359], ["Zn", "1b", 0, 0, 0.5]], "relaxed_in": "r²SCAN", "starting_structure": "a calculated one from the Alexandria database"}, "ground_state": {"method": "r²SCAN", "program": "dft", "energy_above_hull_meV_per_atom": 151, "magnetic_order": "antiferromagnetic"}, "notes_on_the_results": {"notes": ["Among the atoms of Co, Vzz lies along 2 different directions.", "By Löwdin's projections, Co's d orbitals hold 7.87 electrons, and dxy + dx²−y² − (dxz + dyz)/2 − dz² is +0.08, with z along the axis of Vzz. These counts move charge from anions to cations, so they compare only between sites with like neighbours, and to about 0.03 electron. A positive imbalance makes Vzz more positive, but uneven p orbitals, which aren't counted, often outweigh it.", "At Cr and Zn, a coarser mesh of k-points may change the gradient by up to a quarter, or by 0.04 × 10²¹ V/m² where it is small.", "The remaining notes are on the crystal's structure and ground state.", "The crystal's relaxation began in space group Pmmm with 4 atoms in the primitive cell, and ended within 0.03 Å of the higher symmetry of space group P4/mmm.", "In its magnetic order, a distortion strains the crystal by up to 0.6% and shifts atoms by up to 0.05 Å, which is averaged out in the structure that is given."]}, "run_times": {"this_property": ["r²SCAN single point with electric field gradients, 2 runs (16 atoms, spin-polarised): 43 s (490 k-points) and 87 s (1,008 k-points) on 16 vCPUs (Intel Xeon).", "r²SCAN single point (16 atoms, 1,152 k-points, spin-polarised): 3.4 min on 16 vCPUs (Intel Xeon).", "Together these used 89 vCPU-minutes."]}}